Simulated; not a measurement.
{"formula": "SiO2", "space_group": "Ama2", "property": "refractive index and optical absorption", "method": {"name": "r²SCAN by independent particles, moved to HSE06's gap, without excitons, local fields, phonons or spin–orbit coupling", "program": "dft", "known_error": "In our tests on 54 crystals with direct gaps over 1.2 eV, it missed the refractive index measured below the gap by 3% on average, while Abbe numbers were about a quarter too high, and absorption near the edge was often only half the measured."}, "notes": ["The onsets share the error of HSE06's gap. In our tests on 19 crystals other than halides to which it gave over 6 eV, HSE06 missed the measured gap, mostly an edge of absorption, by 0.65 eV on average, and was usually too narrow.", "The remaining notes are on the crystal's structure and ground state.", "The gap in r²SCAN is typically 20 to 30% too narrow, by our tests."], "caution": "The crystal's structure or ground state is in some doubt; see the notes after the results.", "structure": {"cell": {"a": 8.293, "b": 8.794, "c": 4.978}, "sites": [["Si", "8c", 0.0627, 0.1645, 0], ["O", "4a", 0, 0, 0.0984], ["O", "4b", 0.25, 0.1572, 0.9154], ["O", "8c", 0.042, 0.2838, 0.2431]], "relaxed_in": "r²SCAN", "starting_structure": "a calculated one from the Alexandria database"}, "values": {"refractive_index_at_long_wavelengths": 1.45, "electronic_permittivity": 2.09, "refractive_index_at_589_nm": 1.45, "refractive_index_at_589_nm_by_polarisation": {"along a": 1.45, "along b": 1.45, "along c": 1.46}, "birefringence_at_long_wavelengths": 0.003, "birefringence_at_589_nm": 0.003, "abbe_number": 90, "onset_of_direct_absorption_at_1_per_μm_eV": 9.17, "onset_above_band_gap_eV": 1.62, "onset_of_direct_absorption_at_10_per_μm_eV": 9.54, "direct_absorption_at_589_nm_per_μm": 0, "efficiency_of_an_ideal_solar_cell_0.5_μm_thick_by_direct_absorption_percent": 0.0}, "measured": ["Measured on SiO2 (α-quartz, P3121): electronic permittivity 2.4.", "Measured on SiO2 (amorphous): electronic permittivity 2.25.", "Measured on SiO2 (quartz, P3121): refractive index 1.555 (average index).", "Measured on SiO2 (quartz, P3121): refractive index 1.46 (single crystal, at 4300 nm, in the basal plane).", "Measured on SiO2 (α quartz, P3121): refractive index 1.55 (single crystal, at 589 nm, along c).", "Measured on SiO2 (amorphous): refractive index 1.46 (glass).", "Measured on SiO2 (P3121): refractive index 1.544 (powder, at 589 nm, in the basal plane, grain immersion in white light).", "Measured on SiO2 (α-quartz, P3121): refractive index 1.544 (along c, electronic long-wavelength limit, extrapolated from dispersion).", "Measured on SiO2 (amorphous, fused silica): refractive index 1.55 (at 200 nm).", "Measured on SiO2 (quartz, P3121): refractive index 1.5533 (single crystal, at 589.3 nm, along c, 298 K, relative to air).", "Measured on SiO2 (quartz, P3121): size of the birefringence 0.009 (approximate value).", "Measured on SiO2 (quartz, P3121): size of the birefringence 0.009 (amethyst quartz)."], "ground_state": {"method": "r²SCAN", "program": "dft", "energy_above_hull_meV_per_atom": 7, "magnetic_order": "none"}, "notes_on_the_results": {"notes": ["Every transition is moved up by 1.15 eV, which makes the least direct gap 7.56 eV, as in HSE06. That is also its band gap.", "The transition across r²SCAN's least direct gap, at Γ, is forbidden or nearly so: its Kane energy 2|p|²/m is under 0.01 eV. The first transition at that point whose mean Kane energy is 1 eV or more lies 1.72 eV higher.", "Direct absorption that is under 1 per μm, but can still matter in a thick piece, begins at the least direct gap of 7.56 eV.", "The polarisations' onsets lie close together: their spread, from where one reaches 1 per μm to where all do, is 0.04 eV.", "Up to 15 eV, the mean ε₂, smoothed by 0.1 eV, has a peak of 2.4 at 12.0 eV.", "The remaining notes are on the crystal's structure and ground state.", "The crystal lies 7 meV per atom above another structure of this formula, a measured one (COD 9005017) in space group P3_221."]}, "run_times": {"this_property": ["HSE06 single point (12 atoms, 32 k-points): 5 s on 16 vCPUs (AMD EPYC).", "r²SCAN single point with independent-particle optics (12 atoms, 108 k-points, 74 bands, k·p interpolation between the k-points): 60 s on 4 vCPUs (Intel Xeon).", "r²SCAN single point with independent-particle optics (12 atoms, 108 k-points, 1 k-point for the optics, 27 empty bands): 20 s on 4 vCPUs (Intel Xeon).", "Together these used 6.7 vCPU-minutes."]}}